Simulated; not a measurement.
{"material": "amorphous Ge₀.₆Zr₀.₄O₂ on GaN", "family": "amorphous insulators on GaN and silicon carbide", "design": {"channel": "GaN", "host": "Ge", "guest": "Zr", "share": 0.4, "nitrogen": 0}, "what": "one cell of amorphous Ge₀.₆Zr₀.₄O₂", "formula": "Zr14Ge21O70", "method": "Quenched from the melt with the learned potential PET-MAD, which also gave the vibrations, and relaxed with its cell in r²SCAN (our DFT code). The gap with vibrations is from one snapshot, so its difference from the gap at rest is noisy. A gap is at Γ. It passes over one filled level for every 20 anions, and up to as many empty ones that are spread over fewer than ten atoms. The optical permittivity is from r²SCAN in VASP.", "check_against_measurements": {"summary": "Barriers for holes were compared with 18 photoemission values from three groups, mostly of simple oxides on GaN. A change of insulator within one group's values was 0.63 eV off, against 1.03 eV for predicting no change, but among the metal oxides alone it was hardly better than predicting no change. Barriers for electrons failed the same check (1.6 eV off, no better than no change), and oxynitrides, the interface's own dipole and the other properties are unchecked.", "properties": {"barrier for holes": {"bar": "missed, with an error in a change of 0.63 eV, where 0.5 was allowed and predicting no change gives 1.03", "least_change_taken_as_resolved": "0.65 eV"}}, "failed": {"barrier for electrons": "an error in a change of 1.63 eV, against a bar of 0.50 and 1.60 for predicting no change"}}, "known_limit": "Against 12 measured cases on GaN and SiC, ten of this method's conduction edges were within about 0.8 eV, as often high as low. MgO's was about 3 eV too low, and that of an oxide of Al and Ti 1.5 eV too high. So a change in the barrier for electrons between insulators was no better than predicting none.", "caveats": ["By our own rule, a cell is partly crystallised if its cations' strongest Bragg peak is over half a perfect crystal's. Glassy ones have 0.15 to 0.4 of it, and some lie between.", "The hybrid's gaps of these glasses can miss those of real films by about 2 eV either way. Silica's is 9.9 eV against a measured 8.9 (Afanas'ev and Stesmans, 2000), and MgO's barriers on GaN are 2.3 eV for holes and 0.1 for electrons, against a measured 1.2 and 2.8 (Supardan and colleagues, 2019)."], "quench_ps": 14.7, "partly_crystallised": false, "density_g_cm3": 4.059, "optical_permittivity_zz": 3.083, "gap_ev": {"r2scan": 3.881, "hse06": 5.028, "dielectric_dependent_pbe0": 6.544, "dielectric_dependent_pbe0_with_vibrations": 6.434}, "cations": {"Ge": {"anions_around": 4.095, "median_bond_angstrom": 1.753}, "Zr": {"anions_around": 6.071, "median_bond_angstrom": 2.111}}, "largest_force_left_ev_angstrom": 0.048, "structure_from_learned_potential": {"lattice_angstrom": [[11.701, 0.0, 0.0], [0.0, 11.701, 0.0], [0.0, 0.0, 11.701]], "sites_fractional": [["Ge", 0.025, 0.9009, 0.1035], ["O", 0.9264, 0.7282, 0.6039], ["O", 0.1278, 0.1837, 0.0302], ["Ge", 0.2433, 0.2873, 0.3616], ["O", 0.6222, 0.175, 0.9725], ["O", 0.3401, 0.211, 0.9594], ["O", 0.8996, 0.8302, 0.1069], ["O", 0.5105, 0.9718, 0.0142], ["O", 0.5715, 0.5856, 0.1367], ["O", 0.796, 0.5127, 0.2252], ["O", 0.3901, 0.295, 0.3404], ["O", 0.9512, 0.4072, 0.3825], ["O", 0.5847, 0.7312, 0.9337], ["O", 0.1288, 0.8262, 0.193], ["Zr", 0.0928, 0.7258, 0.5915], ["Ge", 0.8174, 0.6338, 0.6374], ["Zr", 0.2822, 0.1936, 0.1258], ["O", 0.1014, 0.7891, 0.4299], ["Ge", 0.4955, 0.6572, 0.0313], ["Zr", 0.7183, 0.2239, 0.1195], ["O", 0.2794, 0.0165, 0.0547], ["Ge", 0.2846, 0.3291, 0.8769], ["Ge", 0.0265, 0.8159, 0.848], ["O", 0.6869, 0.3968, 0.7872], ["O", 0.8612, 0.2859, 0.2148], ["O", 0.3962, 0.4174, 0.5624], ["O", 0.9211, 0.3387, 0.8564], ["Zr", 0.4956, 0.3087, 0.4824], ["O", 0.5414, 0.2278, 0.6408], ["O", 0.0425, 0.8898, 0.7162], ["O", 0.2761, 0.9705, 0.8032], ["O", 0.1182, 0.0846, 0.6214], ["Ge", 0.7824, 0.0452, 0.4802], ["Ge", 0.0712, 0.5071, 0.3928], ["O", 0.8728, 0.5535, 0.7541], ["Zr", 0.1834, 0.4831, 0.1316], ["O", 0.2013, 0.2321, 0.7999], ["O", 0.5429, 0.0739, 0.7946], ["O", 0.2661, 0.5977, 0.2381], ["Zr", 0.4093, 0.9401, 0.1356], ["Ge", 0.3313, 0.863, 0.7158], ["O", 0.8914, 0.7784, 0.8782], ["Ge", 0.5138, 0.1162, 0.3029], ["Ge", 0.8831, 0.1941, 0.8644], ["Zr", 0.2022, 0.0873, 0.8958], ["Zr", 0.5203, 0.048, 0.6201], ["O", 0.7904, 0.1885, 0.4476], ["Ge", 0.923, 0.4349, 0.2271], ["O", 0.1599, 0.2115, 0.2573], ["O", 0.2948, 0.3611, 0.1373], ["Zr", 0.2545, 0.6193, 0.8763], ["Zr", 0.5999, 0.2562, 0.8044], ["Ge", 0.706, 0.9411, 0.2337], ["Ge", 0.181, 0.871, 0.3405], ["O", 0.0325, 0.5576, 0.2547], ["O", 0.3834, 0.0925, 0.2309], ["O", 0.2126, 0.4449, 0.9439], ["O", 0.5945, 0.2196, 0.2383], ["O", 0.7733, 0.6141, 0.0097], ["O", 0.7808, 0.9471, 0.3638], ["O", 0.7551, 0.172, 0.7932], ["O", 0.7923, 0.5337, 0.531], ["O", 0.083, 0.9104, 0.9594], ["O", 0.6352, 0.3804, 0.4449], ["O", 0.9877, 0.0962, 0.8092], ["O", 0.096, 0.5677, 0.5217], ["O", 0.7481, 0.0576, 0.1539], ["O", 0.4029, 0.5725, 0.9566], ["Zr", 0.8, 0.366, 0.48], ["O", 0.5056, 0.1281, 0.4498], ["O", 0.1857, 0.6537, 0.0426], ["O", 0.3136, 0.8341, 0.2739], ["O", 0.6668, 0.0011, 0.5637], ["O", 0.8808, 0.1768, 0.0139], ["O", 0.6998, 0.7123, 0.6887], ["O", 0.6813, 0.8212, 0.1526], ["O", 0.8578, 0.3321, 0.6325], ["O", 0.7192, 0.9327, 0.9089], ["O", 0.1873, 0.4238, 0.3467], ["O", 0.0316, 0.384, 0.1302], ["O", 0.5544, 0.973, 0.2657], ["O", 0.1158, 0.7051, 0.7995], ["O", 0.8991, 0.0045, 0.5663], ["Ge", 0.6123, 0.0299, 0.9227], ["Ge", 0.3972, 0.4741, 0.6964], ["O", 0.2635, 0.5238, 0.7344], ["O", 0.3947, 0.7623, 0.092], ["O", 0.0185, 0.0284, 0.1768], ["O", 0.4822, 0.8728, 0.6825], ["Ge", 0.9947, 0.0254, 0.6737], ["O", 0.2475, 0.8034, 0.6112], ["Ge", 0.8346, 0.4112, 0.7572], ["Ge", 0.7063, 0.5224, 0.1024], ["Zr", 0.7689, 0.7853, 0.0006], ["Ge", 0.258, 0.723, 0.1637], ["O", 0.3622, 0.7472, 0.8137], ["O", 0.5026, 0.5766, 0.7077], ["O", 0.1918, 0.0102, 0.3899], ["O", 0.4186, 0.3631, 0.8047], ["Ge", 0.2261, 0.0752, 0.5223], ["O", 0.3479, 0.0199, 0.585], ["O", 0.6882, 0.3827, 0.0577], ["Zr", 0.5513, 0.7255, 0.7604], ["Zr", 0.0011, 0.1941, 0.1444], ["O", 0.2375, 0.2216, 0.4946]]}, "structure_after_r2scan": {"lattice_angstrom": [[11.712, 0.111, -0.238], [0.111, 11.783, -0.187], [-0.238, -0.187, 11.637]], "sites_fractional": [["Ge", 0.0257, 0.9011, 0.0983], ["O", 0.9165, 0.7286, 0.597], ["O", 0.1285, 0.1861, 0.0327], ["Ge", 0.2307, 0.2875, 0.3785], ["O", 0.6262, 0.1684, 0.9737], ["O", 0.3412, 0.2159, 0.9719], ["O", 0.9044, 0.8273, 0.103], ["O", 0.5073, 0.9692, 0.0097], ["O", 0.5752, 0.5849, 0.1309], ["O", 0.7967, 0.5111, 0.2256], ["O", 0.3759, 0.2743, 0.3564], ["O", 0.9558, 0.411, 0.3866], ["O", 0.5837, 0.726, 0.9294], ["O", 0.1332, 0.8296, 0.1883], ["Zr", 0.0829, 0.7439, 0.5837], ["Ge", 0.814, 0.6327, 0.6304], ["Zr", 0.2825, 0.1988, 0.1359], ["O", 0.0972, 0.7979, 0.4215], ["Ge", 0.4968, 0.6569, 0.0259], ["Zr", 0.7176, 0.2226, 0.125], ["O", 0.2778, 0.0215, 0.053], ["Ge", 0.2908, 0.3309, 0.8837], ["Ge", 0.0193, 0.8153, 0.8431], ["O", 0.6852, 0.3955, 0.7899], ["O", 0.864, 0.2867, 0.2206], ["O", 0.3909, 0.3969, 0.5694], ["O", 0.9212, 0.3434, 0.854], ["Zr", 0.5002, 0.2983, 0.4876], ["O", 0.5478, 0.2206, 0.6442], ["O", 0.0184, 0.8923, 0.7142], ["O", 0.2873, 0.9727, 0.8121], ["O", 0.1384, 0.0616, 0.6444], ["Ge", 0.7824, 0.052, 0.479], ["Ge", 0.0732, 0.5104, 0.4008], ["O", 0.8684, 0.552, 0.7478], ["Zr", 0.1781, 0.4869, 0.1285], ["O", 0.2072, 0.2353, 0.8014], ["O", 0.5455, 0.0709, 0.7939], ["O", 0.2656, 0.599, 0.237], ["Zr", 0.408, 0.9395, 0.1291], ["Ge", 0.3301, 0.8616, 0.7223], ["O", 0.89, 0.767, 0.8732], ["Ge", 0.5204, 0.111, 0.2989], ["Ge", 0.8863, 0.201, 0.8674], ["Zr", 0.2041, 0.0943, 0.8941], ["Zr", 0.5281, 0.0412, 0.6195], ["O", 0.7759, 0.1906, 0.4357], ["Ge", 0.9261, 0.4352, 0.2302], ["O", 0.1551, 0.2164, 0.2611], ["O", 0.2873, 0.3655, 0.1499], ["Zr", 0.2505, 0.619, 0.872], ["Zr", 0.6051, 0.2533, 0.8093], ["Ge", 0.713, 0.9397, 0.2293], ["Ge", 0.1838, 0.8738, 0.3391], ["O", 0.0348, 0.5557, 0.2598], ["O", 0.3849, 0.0872, 0.2319], ["O", 0.2153, 0.4472, 0.9471], ["O", 0.586, 0.2183, 0.2314], ["O", 0.775, 0.605, 0.0068], ["O", 0.7834, 0.9477, 0.3651], ["O", 0.7595, 0.1717, 0.7928], ["O", 0.789, 0.5345, 0.5192], ["O", 0.0785, 0.9089, 0.9553], ["O", 0.6277, 0.3817, 0.4455], ["O", 0.9959, 0.1061, 0.8129], ["O", 0.097, 0.583, 0.5271], ["O", 0.7517, 0.0572, 0.1549], ["O", 0.4026, 0.5719, 0.9499], ["Zr", 0.7957, 0.3674, 0.4698], ["O", 0.5285, 0.1215, 0.4463], ["O", 0.1873, 0.6565, 0.0386], ["O", 0.3173, 0.833, 0.2774], ["O", 0.6835, 0.0027, 0.5733], ["O", 0.8798, 0.1816, 0.0149], ["O", 0.6933, 0.7067, 0.6828], ["O", 0.6909, 0.8181, 0.1473], ["O", 0.8466, 0.3327, 0.6258], ["O", 0.716, 0.9235, 0.9098], ["O", 0.1951, 0.4296, 0.371], ["O", 0.0287, 0.3842, 0.1293], ["O", 0.561, 0.97, 0.2551], ["O", 0.1158, 0.7123, 0.7895], ["O", 0.9188, 0.0404, 0.5509], ["Ge", 0.6106, 0.0235, 0.9243], ["Ge", 0.3965, 0.4634, 0.7015], ["O", 0.2624, 0.5127, 0.737], ["O", 0.3972, 0.7602, 0.0924], ["O", 0.02, 0.0299, 0.1714], ["O", 0.4775, 0.869, 0.6808], ["Ge", 0.999, 0.0341, 0.6755], ["O", 0.2385, 0.8224, 0.6102], ["Ge", 0.8286, 0.4119, 0.7538], ["Ge", 0.7082, 0.5181, 0.0981], ["Zr", 0.7716, 0.7763, 0.9961], ["Ge", 0.2624, 0.7231, 0.1642], ["O", 0.3599, 0.7417, 0.8092], ["O", 0.4986, 0.5675, 0.706], ["O", 0.1904, 0.0124, 0.3925], ["O", 0.4236, 0.3587, 0.8132], ["Ge", 0.2227, 0.0802, 0.5281], ["O", 0.3588, 0.0456, 0.5764], ["O", 0.687, 0.3775, 0.0548], ["Zr", 0.5476, 0.7186, 0.7541], ["Zr", 0.0045, 0.1952, 0.147], ["O", 0.1944, 0.2241, 0.5039]]}, "run_times": ["r²SCAN and HSE06 on the channel's crystal in our DFT code (4 atoms): 11 s on 16 vCPUs (Intel Xeon).", "melt, quench and vibrations of the glass with PET-MAD, 6 runs (105 atoms): 1,312 to 3,438 s each on 4 vCPUs (AMD EPYC, Intel Xeon).", "r²SCAN relaxation of the glass in our DFT code, 6 runs (105 atoms): 125 to 722 s each on 16 vCPUs (AMD EPYC, Intel Xeon).", "levels of the glass in our DFT code, once with HSE06 and twice with dielectric-dependent PBE0, 6 runs (105 atoms): 249 to 643 s each on 16 vCPUs (AMD EPYC, Intel Xeon).", "melt and quench of the insulator on the channel with PET-MAD, 10 runs (291 atoms): 781 to 3,903 s each on 16 vCPUs (AMD EPYC, Intel Xeon).", "r²SCAN relaxation of the stack in our DFT code, 10 runs (381 atoms): 329 to 921 s each on 16 vCPUs (AMD EPYC, Intel Xeon)."]}